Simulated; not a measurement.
{"formula": "Sr2SnO4", "space_group": "I4/mmm", "property": "elastic stiffness", "method": {"name": "r²SCAN, from the stresses under strains of about 1% with the atoms relaxed, at 0 K", "program": "dft", "known_error": "In our tests of r²SCAN on semiconductors and insulators without moments, the bulk modulus was typically 6% from the measured one (167 crystals), and the shear modulus 4%, mostly too high (57)."}, "notes": ["The constants are the independent ones, in Voigt's notation, with x along a and y in the plane of a and b.", "The first three moduli are a polycrystal's, as Hill's means of Reuss's and Voigt's bounds, and they give the sound speeds and the Debye temperature. The hydrostatic bulk modulus is a single crystal's, in the limit of zero pressure. The minimum conductivity is Cahill's estimate of what vibrations alone would carry in the same solid fully disordered, at high temperature, and isn't the crystal's.", "An elastically stable crystal can still have unstable vibrations.", "The values leave out spin–orbit coupling.", "The remaining notes are on the crystal's structure and ground state.", "The gap in r²SCAN is typically 20 to 30% too narrow, by our tests."], "values": {"bulk_modulus_GPa": 126, "shear_modulus_GPa": 72.1, "young_modulus_GPa": 182, "poisson_ratio": 0.26, "elastically_stable": true, "elastic_constants_GPa": {"C11": 238, "C12": 49.1, "C13": 79.8, "C33": 247, "C44": 65.4, "C66": 62.8}, "density_g_per_cm3": 5.72, "hydrostatic_bulk_modulus_GPa": 126, "bulk_modulus_bounds_GPa": [126, 127], "shear_modulus_bounds_GPa": [71.2, 73.0], "universal_anisotropy_index": 0.13, "bulk_over_shear_modulus": 1.75, "young_moduli_along_x_y_z_GPa": [209, 209, 203], "linear_compressibilities_along_x_y_z_per_TPa": [2.88, 2.88, 2.18], "longitudinal_sound_speed_km_per_s": 6.23, "transverse_sound_speed_km_per_s": 3.55, "mean_sound_speed_km_per_s": 3.95, "debye_temperature_K": 478, "minimum_lattice_thermal_conductivity_W_per_m_K": 1.2}, "measured": ["Measured: bulk modulus 122 GPa (powder, synchrotron XRD in a diamond anvil cell)."], "structure": {"cell": {"a": 4.057, "c": 12.623}, "sites": [["Sr", "4e", 0, 0, 0.3537], ["Sn", "2a", 0, 0, 0], ["O", "4c", 0, 0.5, 0], ["O", "4e", 0, 0, 0.1633]], "relaxed_in": "r²SCAN", "starting_structure": "a calculated one from the Materials Project"}, "ground_state": {"method": "r²SCAN", "program": "dft", "energy_above_hull_meV_per_atom": 6, "magnetic_order": "none"}, "notes_on_the_results": {"notes": ["The remaining notes are on the crystal's structure and ground state.", "The crystal lies 6 meV per atom above another structure of this formula, one from the Materials Project in space group P4_2/ncm."]}, "run_times": {"this_property": ["r²SCAN relaxation in a fixed cell for the elastic constants (7 atoms, 200 k-points, 5 steps): 8 s on 16 vCPUs (AMD EPYC).", "r²SCAN relaxation in a fixed cell for the elastic constants, 4 runs (7 atoms, 200 k-points): from 7 s (1 step) to 29 s (5 steps) on 4 vCPUs, summing to 68 s.", "Together these used 6.7 vCPU-minutes."]}}